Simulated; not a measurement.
{"title": "A matched pair for the selective deposition of Mo: Mo(MeCp)(CO)₂(NO), with no inhibitor, on Mo(110) and on Ta₂O₅", "precursor": "Mo(MeCp)(CO)₂(NO) [dicarbonyl(methylcyclopentadienyl)(nitrosyl)molybdenum]", "co-reactant": "H₂ [hydrogen]", "series": ["Selective deposition: each precursor, with no inhibitor, on two surfaces. The first is bare Mo(110), and the second is amorphous Ta₂O₅ with 4.7 OH per nm²", "Selective deposition: Mo(MeCp)(CO)₂(NO) [dicarbonyl(methylcyclopentadienyl)(nitrosyl)molybdenum], with no inhibitor, on two surfaces. The first is bare Mo(110), and the second is each member in turn"], "method": "Plane-wave PAW DFT, on periodic slabs. Learned potentials quenched any glass and proposed the poses and paths, and r²SCAN+rVV10 refined the lowest, so it gives the structures, bond lengths and charges. The other functionals' energies are single points on those structures, with hybrids only where the slab has a gap. A lower pose or path may exist, and only a few sorts of first reaction were searched.", "known_errors": "Such calculations failed our test of whether they predict a measured selectivity. A kinetic rule, which we fixed beforehand, turned their energies into a call of growth on one surface, on the other, or with no selectivity. It was right for 22 of 50 published cases (44%), where always saying “no selectivity” is right for 25. Of the 25 selective cases it got 6 and had 3 backwards, and it called 9 of the other 25 selective. Where all the functionals agreed it was right for 19 of 38. On 24 further cases it got 11, as does that same guess. This tests the slabs, the energies and that rule together, and says nothing of any one energy's accuracy. The simpler comparisons of rates that are given here weren't tested themselves, and neither they nor the methods' agreement should be read as a forecast of whether or where a film grows. Each surface is one small, ideal patch, which is taken to stay as it is. A rate is that of the most reactive site that was found, however scarce, so a face with few such sites can seem as reactive as one with many. Steps, grain boundaries, dirt, later reactions, the precursor's decomposition in the gas and the growth of nuclei are left out, so a ratio of first steps' rates isn't a film's selectivity. This method's transition states missed our check against measurements: r²SCAN+rVV10 put 18 of 19, mostly of small molecules on silicon and metals, lower against the gas than experiments do, and was off by 0.38 eV on average (76% of their mean size, or 3.7 decades in a rate at 250 °C), and rev-vdW-DF2 by 0.30 eV (59%). A second check judged r²SCAN+rVV10's mean errors by pass marks that we fixed beforehand. Its measurements are mostly of small molecules, and its desorptions mostly of weakly bound ones, near 200 K. The 55 free-energy barriers to desorption from metals were 22% off, mostly too high, which passes, but is no better than guessing one value for all (rev-vdW-DF2 was 30% off, mostly too low, and misses). Without Au and Ag r²SCAN+rVV10's error is 32%, which would miss. The 31 on bare oxides and graphite were 18% off, which passes (rev-vdW-DF2 was 29% off, and misses). The 20 prefactors of desorption were 1.5 decades off, mostly too high, which only just passes, but is no better than guessing one value for all. The 16 free-energy barriers to a first reaction on metals were 26% off, mostly too low, which misses (rev-vdW-DF2 was 26% off, mostly too low, and misses). The 14 free-energy barriers to a layer's decomposition on metals were 51% off, mostly too high, which misses, and is no better than guessing one value for all (rev-vdW-DF2 was 50% off, and misses). The worst was four times too high, in a perfect layer that left its fragments no free site, and 3 more layers gave no value. The 10 chances that a precursor reacts at a collision were 4.2 decades off, too high in 8, which misses, and is no better than guessing one value for all (rev-vdW-DF2 was 4.0 decades off, too high in 8, and misses). About half of those references are our estimates from the dose that saturates a face, whereas the calculation is for its best site. The 12 chances that H₂ or CH₄ reacts at a collision with a metal were 1.6 decades off, too high in 12, which passes (rev-vdW-DF2 was 1.0 decades off, too high in 10, and passes). The 43 full layers' densities were 27% off, which misses. On metals the outcome was right for 42 of 43 molecules that react on heating, and 18 of 27 that leave whole, which misses. Another 5 of its slowest cases hadn't ended. No rate was checked for a precursor of Mo, Ru or Hf, on a native oxide, or for any precursor on a layer. The Ta₂O₅ slab isn't in its lowest form. The values here count from the slab as it was prepared, unless they say otherwise.", "definitions": "Energies are electronic ones, in eV, with no zero-point term. A binding energy, a top and a reaction energy count from the surface and the molecule apart, and are negative where they lie lower. A reaction's top is its highest saddle, or what stands in for one, and its products may lie higher still. Its barrier is that top above the whole molecule's bound state, as it's given. No barrier was searched between that state and the gas or a path's start, so the desorption barrier is taken as the binding's size. A reaction's values are those of the site where its path was followed, and its product may lie lower at another. A table of the fastest reaction's rates takes each method's own fastest at each temperature. A star marks what is bound to the surface, and ·H a molecule or ligand that has taken up a hydrogen.", "rates": {"about": "Rates are by transition-state theory, from each named method's energies on r²SCAN+rVV10's structures, with a value for each temperature. The spread is the range of the methods' logarithms. rev-vdW-DF2 and optB88-vdW are close kin, so their agreement shows little. Gases are ideal, with their translation, rigid rotation, symmetry number and spin. Calculated vibrations are r²SCAN+rVV10's harmonic ones, of the whole molecule and of the surface's light atoms that it engages. A small imaginary one counts as real, and any under 50 cm⁻¹ is raised to that. Estimated vibrations come from a rule of ours, which turns a gas's rigid motions into soft vibrations and is fitted to calculated ones, so their prefactors are only typical ones. On 919 calculated states, most of them outside that fit, it misses the free energy's thermal part by 12% on average (about 13-fold in a rate at 280 °C), and by far more with bulky ligands, so it's shifted to match a like calculated state where there is one. Every site is taken to cover 0.2 nm², to match the calculated one, to ignore its neighbours and to trap each molecule that strikes it while it's empty. Desorption follows from that by detailed balance. “At once” marks a constant over kT/h, about 10¹³ s⁻¹, where this theory fails and no spread is given. A reaction's rate is how fast an unreacted site is converted for good, if that were its only reaction. A product can fall back until its by-product leaves, or until a further step uses it up, which is assumed to take a second. Only the time that a site spends unreacted is counted, so a rate can exceed that step's. An H atom that splits off an arriving molecule on a metal is assumed not to return. The rate includes the wait for a molecule, so it can't exceed the collisions, and methods that all reach that limit may still differ on the barrier. Tunnelling, other conformers and a weakly bound molecule's free gliding are left out, so the spread isn't the whole error. These are single steps on an ideal face, and not rates of growth.", "celsius": [150, 250, 350], "pressures_Pa": {"precursor": 10, "co-reactant": 100}}, "surfaces": {"Mo(110)": {"is": "bare Mo(110)", "work_function_eV": {"r²SCAN+rVV10": 4.74}}, "Ta₂O₅": {"is": "amorphous Ta₂O₅ with 4.7 OH per nm²", "note": "This is one patch of 1.3 nm² of one glass, whose sites differ from each other and from other patches'.", "slab's_band_edges_from_the_vacuum_eV": {"r²SCAN+rVV10": {"highest_filled": -6.63, "lowest_empty": -2.87}, "HSE06-D3(BJ)": {"highest_filled": -7.41, "lowest_empty": -2.54}}}}, "precursor_on_the_clean_surfaces": {"Mo(110)": {"cell": "1.12 nm², 64 atoms before the gas, 3×3 k-points and 540 eV", "doubts": ["Some of these results are doubtful; see the notes after them."], "whole_molecule": {"held_by": "3 bonds between its N and the face's Mo, 3 bonds between its Mo and the face's Mo, 6 bonds between its C and the face's Mo and 5 bonds between its O and the face's Mo", "shortest_distances_Å": {"its N to the face's Mo": 2.09, "its Mo to the face's Mo": 2.8, "its C to the face's Mo": 2.18}, "its_most_stretched_bond": "N–O, by 24%", "bader_charge_of_the_bound_molecule_e": -2.99, "binding_energy_eV": {"r²SCAN+rVV10": -6.82, "rev-vdW-DF2": -6.15, "optB88-vdW": -5.97, "spread": "0.85 eV (12%)"}, "vibrations": "calculated", "desorption": {"log10_prefactor_per_second_at_250_C": 21.5, "log10_rate_constant_per_second": {"r²SCAN+rVV10": [-60.1, -44.5, -33.9], "rev-vdW-DF2": [-52.1, -38.0, -28.5], "optB88-vdW": [-50.0, -36.3, -27.0], "spread": [10.1, 8.2, 6.9]}}}, "fastest_reaction_by_r²SCAN+rVV10_at_250_C": {"equation": "Mo(MeCp)(CO)₂(NO) → O* + C₈H₇MoNO₂*", "doubts": ["Some of these results are doubtful; see the notes after them."], "sort": "scission of its N–O bond", "lengths_at_its_top_Å": {"N–O, parting": 1.6}, "bader_charge_of_the_gas's_atoms_at_its_end_e": -3.93, "barrier_eV": {"r²SCAN+rVV10": 0.05, "rev-vdW-DF2": 0.0, "optB88-vdW": -0.01, "spread": "0.06 eV"}, "reaction_energy_eV": {"r²SCAN+rVV10": -10.72, "rev-vdW-DF2": -9.84, "optB88-vdW": -9.71, "spread": "1.01 eV (9%)"}, "vibrations": "calculated", "log10_prefactor_per_second_at_250_C": 13.2, "notes_on_the_results": {"doubts": ["Its reaction energy is that of a lower form of the product, to which no way was calculated."]}}, "log10_rate_of_the_fastest_reaction_per_site_per_second": {"r²SCAN+rVV10": [4.2, 4.2, 4.1], "rev-vdW-DF2": [4.2, 4.2, 4.1], "optB88-vdW": [4.2, 4.2, 4.1], "spread": [0.0, 0.0, 0.0]}, "other_reactions": [{"equation": "Mo(MeCp)(CO)₂(NO) → Mo(MeCp)(CO)₂* + NO*", "doubts": ["Some of these results are doubtful; see the notes after them."], "r²SCAN+rVV10": {"reaction_energy_eV": -6.86}, "notes_on_the_results": {"doubts": ["Its reaction energy is that of a lower form of the product, to which no way was calculated."]}}], "notes_on_the_results": {"doubts": ["The bound molecule has a bond far longer than in the gas (N–O, by 24%), so it's only loosely called whole."]}}, "Ta₂O₅": {"cell": "1.27 nm², 102 atoms before the gas, 1×1 k-points and 540 eV", "doubts": ["Some of these results are doubtful; see the notes after them."], "whole_molecule": {"held_by": "2 hydrogen bonds between its O and the face's H", "shortest_distances_Å": {"its O to the face's H": 1.88}, "bader_charge_of_the_bound_molecule_e": 0.04, "binding_energy_eV": {"r²SCAN+rVV10": -1.3, "rev-vdW-DF2": -1.1, "optB88-vdW": -1.43, "HSE06-D3(BJ)": -1.53, "ωB97M-V": -1.48, "spread": "0.43 eV (33%)"}, "vibrations": "calculated", "desorption": {"log10_prefactor_per_second_at_250_C": 19.0, "log10_rate_constant_per_second": {"r²SCAN+rVV10": [4.7, 7.4, 9.3], "rev-vdW-DF2": [7.1, 9.3, 10.9], "optB88-vdW": [3.1, 6.2, 8.2], "HSE06-D3(BJ)": [1.9, 5.2, 7.4], "ωB97M-V": [2.5, 5.7, 7.8], "spread": [5.2, 4.1, 3.5]}}}, "fastest_reaction_by_r²SCAN+rVV10_at_250_C": {"equation": "O–H* + Mo(MeCp)(CO)₂(NO) → O–Mo(CO)₂(NO)* + MeCpH", "sort": "exchange of its MeCp with the face's O–H", "lengths_at_its_top_Å": {"O–H, parting": 1.16, "H–C, forming": 1.49, "Mo–O, forming": 2.26}, "barrier_eV": {"r²SCAN+rVV10": 1.28, "rev-vdW-DF2": 1.23, "optB88-vdW": 1.16, "HSE06-D3(BJ)": 1.45, "ωB97M-V": 1.73, "spread": "0.57 eV (45%)"}, "reaction_energy_with_the_by_product_in_the_gas_eV": {"r²SCAN+rVV10": -0.39, "rev-vdW-DF2": -0.26, "optB88-vdW": -0.48, "HSE06-D3(BJ)": -0.36, "ωB97M-V": -0.32, "spread": "0.22 eV (56%)"}, "the_same_with_the_product_settled_to_a_lower_form_which_the_rates_do_not_use_eV": {"r²SCAN+rVV10": -0.67, "rev-vdW-DF2": -0.52, "optB88-vdW": -0.75, "HSE06-D3(BJ)": -0.68, "ωB97M-V": -0.67, "spread": "0.23 eV (34%)"}, "vibrations": "calculated", "log10_prefactor_per_second_at_250_C": 13.2}, "log10_rate_of_the_fastest_reaction_per_site_per_second": {"r²SCAN+rVV10": [-0.9, -1.0, -1.1], "rev-vdW-DF2": [-2.6, -2.5, -2.4], "optB88-vdW": [1.1, 1.4, 0.9], "HSE06-D3(BJ)": [-2.3, -0.4, -0.6], "ωB97M-V": [-2.5, -1.2, -1.4], "spread": [3.7, 3.9, 3.3]}, "other_reactions": [{"equation": "Mo(MeCp)(CO)₂(NO) → Mo(MeCp)(CO)(NO)* + CO", "r²SCAN+rVV10": {"reaction_energy_with_the_by_product_in_the_gas_eV": 0.04}}, {"equation": "Mo(MeCp)(CO)₂(NO) → Mo(CO)₂(NO)* + MeCp*", "doubts": ["Some of these results are doubtful; see the notes after them."], "r²SCAN+rVV10": {"reaction_energy_eV": -0.45}, "notes_on_the_results": {"doubts": ["At 250 °C its product mostly falls back.", "Its saddle is very loose, or another motion's.", "Its reaction energy is that of a lower form of the product, to which no way was calculated."]}}], "notes_on_the_results": {"doubts": ["D3's coefficients for Mo switch near these structures, by a step of about 0.12 eV for each such atom, so HSE06-D3(BJ)'s values are less sure."]}}}, "co_reactant_on_the_clean_surface": {"Mo(110)": {"cell": "1.12 nm², 64 atoms before the gas, 3×3 k-points and 510 eV", "whole_molecule": {"held_by": "2 bonds between its H and the face's Mo", "shortest_distances_Å": {"its H to the face's Mo": 1.88}, "its_most_stretched_bond": "H–H, by 17%", "bader_charge_of_the_bound_molecule_e": -0.17, "binding_energy_eV": {"r²SCAN+rVV10": -0.5, "rev-vdW-DF2": -0.4, "optB88-vdW": -0.35, "spread": "0.15 eV (30%)"}, "vibrations": "calculated", "desorption": {"log10_prefactor_per_second_at_250_C": 14.5, "log10_rate_constant_per_second": {"r²SCAN+rVV10": [9.2, 10.2, 10.9], "rev-vdW-DF2": [10.3, 11.1, 11.7], "optB88-vdW": [10.9, 11.6, 12.1], "spread": [1.7, 1.4, 1.2]}}}, "fastest_reaction_by_r²SCAN+rVV10_at_250_C": {"equation": "H₂ → H* + H*", "sort": "scission of its H–H bond", "lengths_at_its_top_Å": {"H–H, parting": 1.06}, "bader_charge_of_the_gas's_atoms_at_its_end_e": -0.98, "barrier_eV": {"r²SCAN+rVV10": 0.05, "rev-vdW-DF2": 0.07, "optB88-vdW": 0.08, "spread": "0.03 eV"}, "top_eV": {"r²SCAN+rVV10": -0.45, "rev-vdW-DF2": -0.34, "optB88-vdW": -0.27, "spread": "0.18 eV (40%)"}, "reaction_energy_eV": {"r²SCAN+rVV10": -1.62, "rev-vdW-DF2": -1.41, "optB88-vdW": -1.33, "spread": "0.29 eV (18%)"}, "vibrations": "calculated"}, "log10_rate_of_the_fastest_reaction_per_site_per_second": {"r²SCAN+rVV10": [6.3, 6.2, 6.2], "rev-vdW-DF2": [6.3, 6.2, 6.1], "optB88-vdW": [6.2, 6.2, 6.1], "spread": [0.1, 0.0, 0.1]}}}, "co_reactant_on_what_the_precursor_leaves_at_250_C": {"Ta₂O₅": {"the_fragment": "It's the product of O–H* + Mo(MeCp)(CO)₂(NO) → O–Mo(CO)₂(NO)* + MeCpH. The fragment is taken as given. By r²SCAN+rVV10 at 250 °C and 10 Pa it forms at 10^-1.0 s⁻¹ for each site. That first reaction has doubts of its own. An atom that is called the face's may be the fragment's.", "cell": "1.27 nm², 108 atoms before the gas, 1×1 k-points and 540 eV", "doubts": ["Some of these results are doubtful; see the notes after them."], "whole_molecule": {"held_by": "no bond or hydrogen bond, going by distances", "shortest_distances_Å": {"its H to the face's H": 2.36}, "bader_charge_of_the_bound_molecule_e": 0.0, "binding_energy_eV": {"r²SCAN+rVV10": -0.08, "rev-vdW-DF2": -0.08, "optB88-vdW": -0.11, "HSE06-D3(BJ)": -0.11, "ωB97M-V": -0.1, "spread": "0.03 eV"}, "vibrations": "calculated", "desorption": {"log10_prefactor_per_second_at_250_C": 12.6, "log10_rate_constant_per_second": {"r²SCAN+rVV10": [12.7, 12.7, 12.7], "rev-vdW-DF2": [12.7, 12.7, 12.7], "optB88-vdW": [12.4, 12.4, 12.4], "HSE06-D3(BJ)": [12.3, 12.4, 12.4], "ωB97M-V": [12.5, 12.6, 12.6], "spread": [0.4, 0.3, 0.3]}}}, "fastest_reaction_by_r²SCAN+rVV10_at_250_C": {"equation": "Mo(CO)₂(NO)* + H₂ → Mo(CO)(NO)(H₂)* + CO", "sort": "displacement of the fragment's CO", "lengths_at_its_top_Å": {"Mo–C, parting": 2.59, "Mo–H, forming": 2.27}, "barrier_eV": {"r²SCAN+rVV10": 1.88, "rev-vdW-DF2": 1.92, "optB88-vdW": 1.89, "HSE06-D3(BJ)": 1.84, "ωB97M-V": 1.5, "spread": "0.42 eV (22%)"}, "top_eV": {"r²SCAN+rVV10": 1.8, "rev-vdW-DF2": 1.84, "optB88-vdW": 1.78, "HSE06-D3(BJ)": 1.72, "ωB97M-V": 1.4, "spread": "0.44 eV (24%)"}, "reaction_energy_with_the_by_product_in_the_gas_eV": {"r²SCAN+rVV10": 1.21, "rev-vdW-DF2": 1.24, "optB88-vdW": 1.26, "HSE06-D3(BJ)": 1.09, "ωB97M-V": 0.82, "spread": "0.44 eV (36%)"}, "desorption_barrier_of_the_by_product_eV": {"r²SCAN+rVV10": 0.18, "rev-vdW-DF2": 0.14, "optB88-vdW": 0.2, "HSE06-D3(BJ)": 0.2, "ωB97M-V": 0.18, "spread": "0.06 eV (33%)"}, "vibrations": "calculated", "log10_prefactor_per_second_at_250_C": 11.9}, "log10_rate_of_the_fastest_reaction_per_site_per_second": {"r²SCAN+rVV10": [-16.9, -12.7, -9.8], "rev-vdW-DF2": [-17.4, -13.1, -10.1], "optB88-vdW": [-16.7, -12.5, -9.7], "HSE06-D3(BJ)": [-16.0, -12.0, -9.2], "ωB97M-V": [-12.2, -8.9, -6.6], "spread": [5.2, 4.2, 3.5]}, "other_reactions": [{"equation": "Mo(CO)₂(NO)* + H₂ → MoH(CO)₂(NO)* + H*, with that H on an atom that held the fragment", "doubts": ["Its top is the highest structure on the lowest way through all that DFT's search calculated, and may be no true saddle.", "Where a top has no imaginary vibration, its softest one is taken as the reaction's.", "Some of these results are doubtful; see the notes after them."], "r²SCAN+rVV10": {"top_eV": 1.19, "reaction_energy_eV": 1.18}, "notes_on_the_results": {"doubts": ["At 250 °C its product mostly falls back.", "A stretch of that way, between two like minima, has no located saddle, and a higher one may lie there.", "Its product is only a shoulder just past the saddle, and no settled form of it was found.", "Its top has no imaginary vibration among the atoms that were moved, so it's very flat, or needs more of the face to move."]}}], "notes_on_the_results": {"doubts": ["D3's coefficients for Mo switch near these structures, by a step of about 0.11 eV for each such atom, so HSE06-D3(BJ)'s values are less sure."]}}}, "comparison": {"about": "These are calculated steps on ideal slabs, and no forecast of whether or where a film grows, even where the methods agree. A rule that we built on such steps called 22 of 50 published cases of selective deposition rightly (44%), where always saying “no selectivity” gets 25. What follows comes from the same states as the rates above. The precursor's uptake is how often an empty site gains it for at least a second. Where the bound molecule stays that long, every collision is assumed to count, less any that a calculated saddle before that state turns back. Otherwise it's the collisions times the chance of its likeliest reaction that leaves its central atom there. It has a range where a product can fall back or carry that atom off, or where the whole molecule, if it ignored its neighbours, would fill most sites but leaves within a second, as the further step that uses that state up takes a second or no time. Where r²SCAN+rVV10 has a by-product leave within that second, its calculated exit is the further step, and gives no range.", "log10_of_the_precursor's_uptake_on_Mo(110)_over_that_on_Ta₂O₅": {"r²SCAN+rVV10": [5.0, 5.2, 5.2], "rev-vdW-DF2": [6.8, 6.6, 6.5], "optB88-vdW": ["0.0 to 2.0", 2.8, 3.2], "spread": [6.8, 3.8, 3.3]}, "at_250_C": "By r²SCAN+rVV10, on Mo(110) the precursor binds by 6.8 eV and stays, and is assumed to be taken up at every collision, which is an upper limit, as any barrier on its way in is left out. On Mo(110) its bound state already has a bond far longer than in the gas, and so is partly reacted. On Ta₂O₅ the precursor is taken up by reacting (O–H* + Mo(MeCp)(CO)₂(NO) → O–Mo(CO)₂(NO)* + MeCpH), at about 10^-1 s⁻¹. Its calculated uptake is at least tenfold faster on Mo(110) by all 3 methods. It's over 1 s⁻¹ on both by optB88-vdW."}, "run_times": {"about": "Measured hours of all the calculations that this pair draws on, most of which other records share. A card is a GPU.", "programs": ["dft", "dft", "PET-MAD-S 1.6.0", "dft-python", "simple-dftd3 1.7"], "r²SCAN+rVV10": {"core_hours": 1073.77}, "rev-vdW-DF2": {"core_hours": 39.13}, "optB88-vdW": {"core_hours": 66.66}, "HSE06-D3(BJ)": {"core_hours": 110.73, "card_hours": 0.01}, "ωB97M-V": {"core_hours": 526.0, "card_hours": 0.02}, "searches, and other runs": {"core_hours": 381.62, "card_hours": 0.18}}}